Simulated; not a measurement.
{"formula": "Zr2TiPd4Sb4", "space_group": "I-42m", "property": "Seebeck coefficient against doping and temperature", "of": {"carriers": "holes"}, "method": {"name": "Boltzmann equation at a constant relaxation time, on r²SCAN's bands with spin–orbit coupling", "program": "The DFT code and BoltzTraP2 26.3.1", "known_error": "In our tests on 18 doped crystals with gaps under 1 eV in r²SCAN, it missed 76 measured coefficients by 24 μV/K in the median, and nine in ten by under 100."}, "notes": ["In an intermetallic compound of a transition metal, HSE06 can make the gap far too wide.", "The undoped values hang on the gap, and the coefficient above all on the assumption that electrons and holes have the same relaxation time. At 300 K they hold only for a perfect crystal, since a real one's defects can outnumber so few carriers.", "Each mass is that of one parabolic band with as many holes and the same conductivity or Seebeck coefficient. Those are of the holes alone, and count the undoped crystal's own among them.", "While one sign of carrier conducts, the coefficient depends on how the relaxation time changes with energy, and not on its length. The second set of values has scattering in proportion to the density of states, which in doped crystals missed measurements by more, nearly always falling short, and sometimes had the wrong sign.", "Doping only moves the Fermi level in the static crystal's bands, which is crude at 10²¹ per cm³. Phonon drag and polarons are left out, and whether the crystal can be so doped or so heated isn't calculated."], "caution": "Some of these results are doubtful; see the notes after them.", "structure": {"cell": {"a": 6.287, "c": 12.426}, "sites": [["Zr", "4d", 0, 0.5, 0.25], ["Ti", "2a", 0, 0, 0], ["Pd", "8i", 0.2336, 0.2336, 0.1255], ["Sb", "4c", 0, 0.5, 0], ["Sb", "4e", 0, 0, 0.2634]], "relaxed_in": "r²SCAN", "starting_structure": "a calculated one from the Open Quantum Materials Database"}, "values": {"net_doping_per_cm3": [1e+18, 1e+19, 1e+20, 1e+21], "seebeck_coefficient_microvolt_per_K": {"300 K": [539, 341, 149, 59], "600 K": [552, 435, 245, 108], "900 K": [88, 335, 309, 147]}, "seebeck_coefficient_with_scattering_by_density_of_states_microvolt_per_K": {"300 K": [520, 321, 120, 1], "600 K": [520, 375, 177, 19], "900 K": [184, 322, 227, 58]}, "seebeck_coefficient_by_axis_microvolt_per_K": {"a": {"300 K": [538, 340, 147, 50], "600 K": [568, 426, 234, 94], "900 K": [154, 356, 295, 131]}, "c": {"300 K": [822, 630, 452, 123], "600 K": [295, 640, 438, 190], "900 K": [-197, 191, 434, 225]}}, "conductivity_over_relaxation_time_1e18_per_ohm_m_s": {"300 K": [0.044, 0.44, 4.2, 29], "600 K": [0.042, 0.37, 3.5, 26], "900 K": [0.29, 0.41, 2.8, 23]}, "conductivity_over_relaxation_time_by_axis_1e18_per_ohm_m_s": {"a": {"300 K": [0.066, 0.66, 6.3, 37], "600 K": [0.059, 0.53, 5.0, 33], "900 K": [0.35, 0.54, 3.8, 28]}, "c": {"300 K": [0.00062, 0.0064, 0.1, 11], "600 K": [0.0072, 0.047, 0.55, 11], "900 K": [0.16, 0.16, 0.89, 12]}}, "undoped_seebeck_coefficient_microvolt_per_K": {"300 K": 253, "600 K": 100, "900 K": 43}, "undoped_seebeck_coefficient_with_scattering_by_density_of_states_microvolt_per_K": {"300 K": 128, "600 K": 224, "900 K": 152}, "undoped_seebeck_coefficient_by_axis_microvolt_per_K": {"a": {"300 K": 572, "600 K": 240, "900 K": 113}, "c": {"300 K": -1273, "600 K": -540, "900 K": -238}}, "undoped_conductivity_over_relaxation_time_1e18_per_ohm_m_s": {"300 K": 1.1e-05, "600 K": 0.018, "900 K": 0.28}, "undoped_conductivity_over_relaxation_time_by_axis_1e18_per_ohm_m_s": {"a": {"300 K": 1.4e-05, "600 K": 0.022, "900 K": 0.34}, "c": {"300 K": 5.7e-06, "600 K": 0.0098, "900 K": 0.17}}, "undoped_carriers_of_each_sign_per_cm3": {"300 K": 150000000000000.0, "600 K": 2.9e+17, "900 K": 5.4e+18}, "fermi_level_below_the_valence_band_top_eV": {"300 K": [-0.11, -0.05, 0.03, 0.19], "600 K": [-0.26, -0.15, -0.02, 0.17], "900 K": [-0.32, -0.26, -0.09, 0.13]}, "conductivity_mass_in_electron_masses": {"300 K": [0.64, 0.64, 0.67, 0.98], "600 K": [0.77, 0.77, 0.8, 1.1], "900 K": [0.97, 0.97, 1.0, 1.2]}, "seebeck_mass_in_electron_masses": {"300 K": [1.4, 1.4, 1.3, 2.0], "600 K": [1.5, 1.5, 1.5, 2.0], "900 K": [1.7, 1.7, 1.7, 2.0]}, "highest_power_factor_over_relaxation_time_1e10_W_per_m_K2_s": {"300 K": 10, "600 K": 30, "900 K": 49}, "doping_at_that_power_factor_per_cm3": {"300 K": 1e+21, "600 K": 9e+20, "900 K": 1e+21}, "seebeck_coefficient_at_that_power_factor_microvolt_per_K": {"300 K": 59, "600 K": 113, "900 K": 150}, "with_a_coefficient_of_at_least_100_microvolt_per_K": {"highest_power_factor_over_relaxation_time_1e10_W_per_m_K2_s": {"300 K": 9.5}, "doping_at_that_power_factor_per_cm3": {"300 K": 9e+19}, "seebeck_coefficient_at_that_power_factor_microvolt_per_K": {"300 K": 161}}, "gap_of_these_bands_eV": 0.65}, "ground_state": {"method": "r²SCAN", "program": "dft", "energy_above_hull_meV_per_atom": 6, "magnetic_order": "none"}, "notes_on_the_results": {"notes": ["The undoped crystal's own electrons and holes change the coefficient by 10 μV/K or more up to 10¹⁸ per cm³ at 600 K and up to 10¹⁹ at 900 K, and the second set's often at heavier doping and lower temperature too. Those values hang on the gap, and on giving electrons and holes the same relaxation time. HSE06 gives these bands a gap of 0.79 eV.", "The bands have a gap of 0.65 eV, against a gap of 0.65 eV without spin–orbit coupling.", "Within 0.3 eV of their top, the valence bands have maxima at the zone-boundary point k = (0.5, 0.5, 0) (one valley), at Γ (one valley, 0.10 eV lower), at Γ (one valley, 0.12 eV lower) and at Γ (one valley, 0.25 eV lower). Here k is in the reciprocal axes of the conventional cell. Valleys with a barrier of under 15 meV between them count as one. Where two bands cross, the interpolation can make the crossing look like a valley.", "The sums count the calculated bands' states within 1.2 eV of the band edges, with BoltzTraP2's limit on the Fermi function's argument (fd._FD_XMAX) set to 60. For the second set, our script finds the mean squared velocity at each energy in bins of 0.005 meV, on up to eight randomly shifted k-meshes.", "BoltzTraP2 interpolated the bands from 206 k-points that symmetry leaves distinct, and misses further points near the edges by about 1 meV. As a check, the sums were repeated with those further points in the interpolation, with other random shifts. That changes the given tables of Seebeck coefficients and conductivities by 4% or less, with a coefficient's size taken as at least 86 μV/K and at most 500.", "The values without an axis are for grains of all orientations side by side. It can conduct under 5% as well along c as it does at best, so the coefficient there is of little use, and a few carriers of the other sign can set it.", "The highest power factor is sought among the dopings of 10¹⁷ to 10²¹ per cm³ that give the coefficient the carriers' own sign, and leave the Fermi level within 0.5 eV of the gap. At 300 K it is still rising at one of those limits. At 300 K its coefficient is under 100 μV/K in size, so the carriers' own conduction of heat would leave a poor thermoelectric.", "The remaining notes are on the crystal's structure and ground state.", "Without spin–orbit coupling, a narrow gap in r²SCAN of a compound of Sb, Te, Hg or Tl can be too wide as well as too narrow."]}, "run_times": {"this_property": ["r²SCAN+SOC single point with band energies, 3 runs (11 atoms, 75 k-points): from 20 s (bands at 20 k-points) to 66 s (bands at 107 k-points) on 16 vCPUs (AMD EPYC), summing to 2.4 min.", "BoltzTraP2, band interpolation and Boltzmann transport, 2 runs (11 atoms, 28 bands): 34 s (238 irreducible k-points) and 40 s (206 irreducible k-points) on 4 vCPUs (AMD EPYC).", "BoltzTraP2, band interpolation and search for valleys (11 atoms, 28 bands, 206 irreducible k-points): 3 s on 4 vCPUs (AMD EPYC).", "Together these used 44 vCPU-minutes."]}}